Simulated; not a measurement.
{"series": "Ions by the loss of NMe2 from Hf(MeCp)(NMe2)ₙ, in the gas", "what_changes": "the number of NMe2 ligands, n", "about": "These values are gathered from the members' own records, and the series may have further members that aren't given here. A pair of members is compared in the methods that have both. The methods disagree on it if two put it in opposite orders, each by more than any stated margin, and it's otherwise too close to tell if one is within that margin. Signs are counted likewise. A percentage is null where the mean size is within the margin. Agreement between methods doesn't show that they're right.", "quantities": [{"quantity": "the threshold at 0 K of dissociative attachment, with the electron on what is lost, in eV", "methods_and_checks": ["A threshold is the least energy that an electron has to bring for the parts at rest, with no barrier or resonance calculated, and a negative one means that the step gives out energy. Single points in PySCF, in a triple-zeta basis with diffuse functions (quadruple zeta for CCSD(T)), on ωB97X-D3(BJ) structures, with a shared spin–orbit shift and, unless the value is vertical, zero-point energy. A member may never have been made. Each ion has the lowest form that any start reached. Other isomers weren't searched for, and may lie lower. Thresholds of attachment aren't checked against measurements."], "members": [{"member": "e⁻ + Hf(MeCp)(NMe2) → Hf(MeCp) + NMe2⁻", "note": "The methods disagree on the spin of Hf(MeCp)(NMe2): the triplet is lower in r²SCAN-D4, by up to 0.02 eV. The relaxed Hf(MeCp)(NMe2) is taken as the singlet in every method. In ωB97M-V, Hf(MeCp)(NMe2) is a mixture of spins (⟨S²⟩ is 0.32, against 0.00 for a pure singlet), and no energy is corrected for that. Its own record has more doubts.", "ωB97M-V": 3.39, "PBE0-D3(BJ)": 3.37, "r²SCAN-D4": 3.34, "B2GP-PLYP-D3(BJ)": 3.51}, {"member": "e⁻ + Hf(MeCp)(NMe2)2 → Hf(MeCp)(NMe2) + NMe2⁻", "note": "The methods disagree on the spin of Hf(MeCp)(NMe2): the triplet is lower in r²SCAN-D4, by up to 0.02 eV. The relaxed Hf(MeCp)(NMe2) is taken as the singlet in every method. In ωB97M-V, Hf(MeCp)(NMe2) is a mixture of spins (⟨S²⟩ is 0.32, against 0.00 for a pure singlet), and no energy is corrected for that.", "ωB97M-V": 3.41, "PBE0-D3(BJ)": 3.5, "r²SCAN-D4": 3.5, "B2GP-PLYP-D3(BJ)": 3.62}, {"member": "e⁻ + Hf(MeCp)(NMe2)3 → Hf(MeCp)(NMe2)2 + NMe2⁻", "ωB97M-V": 3.46, "PBE0-D3(BJ)": 3.34, "r²SCAN-D4": 3.25, "B2GP-PLYP-D3(BJ)": 3.53}], "agreement": {"margin": 0.05, "all methods": {"on_each_member's_sign": {"agree": 3, "disagree": 0}, "on_each_pair's_order": {"agree": 0, "disagree": 1, "too_close_to_tell": 2}}, "PBE0-D3(BJ) against ωB97M-V": {"on_each_member's_sign": {"agree": 3, "disagree": 0}, "on_each_pair's_order": {"agree": 0, "disagree": 0, "too_close_to_tell": 3}, "mean_difference": -0.0167, "mean_absolute_difference_as_percent_of_the_mean_size": 2.2, "mean_absolute_difference_in_changes_between_members_as_percent_of_their_mean_size": null}, "r²SCAN-D4 against ωB97M-V": {"on_each_member's_sign": {"agree": 3, "disagree": 0}, "on_each_pair's_order": {"agree": 0, "disagree": 1, "too_close_to_tell": 2}, "mean_difference": -0.0567, "mean_absolute_difference_as_percent_of_the_mean_size": 3.4, "mean_absolute_difference_in_changes_between_members_as_percent_of_their_mean_size": null}, "B2GP-PLYP-D3(BJ) against ωB97M-V": {"on_each_member's_sign": {"agree": 3, "disagree": 0}, "on_each_pair's_order": {"agree": 0, "disagree": 0, "too_close_to_tell": 3}, "mean_difference": 0.133, "mean_absolute_difference_as_percent_of_the_mean_size": 3.9, "mean_absolute_difference_in_changes_between_members_as_percent_of_their_mean_size": null}}}, {"quantity": "the threshold at 0 K of dissociative ionisation, in eV", "methods_and_checks": ["A threshold is the least energy that an electron has to bring for the parts at rest, with no barrier or resonance calculated, and a negative one means that the step gives out energy. Single points in PySCF, in a triple-zeta basis with diffuse functions (quadruple zeta for CCSD(T)), on ωB97X-D3(BJ) structures, with a shared spin–orbit shift and, unless the value is vertical, zero-point energy. A member may never have been made. Each ion has the lowest form that any start reached. Other isomers weren't searched for, and may lie lower. The check that follows covers only the members that are marked as within it. On 16 measured thresholds of dissociative ionisation (of halomethanes, three hydrides and three carbonyls), ωB97M-V is off by a mean of 0.25 eV (2.1%), which passes the limit of 3% that was set beforehand, as do its trends."], "members": [{"member": "e⁻ + Hf(MeCp)(NMe2) → Hf(MeCp)⁺ + NMe2 + 2 e⁻", "note": "The methods disagree on the spin of Hf(MeCp)(NMe2): the triplet is lower in r²SCAN-D4, by up to 0.02 eV. The relaxed Hf(MeCp)(NMe2) is taken as the singlet in every method. The methods disagree on the spin of Hf(MeCp)⁺: the triplet is lower in PBE0-D3(BJ) and r²SCAN-D4, by up to 0.07 eV. The relaxed Hf(MeCp)⁺ is taken as the singlet in every method. Its own record has more doubts.", "ωB97M-V": 9.73, "PBE0-D3(BJ)": 9.56, "r²SCAN-D4": 9.53, "B2GP-PLYP-D3(BJ)": 9.8}, {"member": "e⁻ + Hf(MeCp)(NMe2)2 → Hf(MeCp)(NMe2)⁺ (rearranged) + NMe2 + 2 e⁻", "note": "Hf(MeCp)(NMe2)⁺ has 1 new Hf–C contact at a bonding distance (2.58 Å) and 1 new Hf–H contact at a bonding distance (2.30 Å). So this value isn't comparable with an intact ion's.", "ωB97M-V": 9.34, "PBE0-D3(BJ)": 9.15, "r²SCAN-D4": 9.16, "B2GP-PLYP-D3(BJ)": 9.36}, {"member": "e⁻ + Hf(MeCp)(NMe2)3 → Hf(MeCp)(NMe2)2⁺ + NMe2 + 2 e⁻", "ωB97M-V": 9.08, "PBE0-D3(BJ)": 8.89, "r²SCAN-D4": 8.85, "B2GP-PLYP-D3(BJ)": 9.09}], "agreement": {"margin": 0.05, "all methods": {"on_each_member's_sign": {"agree": 3, "disagree": 0}, "on_each_pair's_order": {"agree": 3, "disagree": 0}}, "PBE0-D3(BJ) against ωB97M-V": {"on_each_member's_sign": {"agree": 3, "disagree": 0}, "on_each_pair's_order": {"agree": 3, "disagree": 0}, "mean_difference": -0.183, "mean_absolute_difference_as_percent_of_the_mean_size": 2.0, "mean_absolute_difference_in_changes_between_members_as_percent_of_their_mean_size": 3.1}, "r²SCAN-D4 against ωB97M-V": {"on_each_member's_sign": {"agree": 3, "disagree": 0}, "on_each_pair's_order": {"agree": 3, "disagree": 0}, "mean_difference": -0.203, "mean_absolute_difference_as_percent_of_the_mean_size": 2.2, "mean_absolute_difference_in_changes_between_members_as_percent_of_their_mean_size": 7.7}, "B2GP-PLYP-D3(BJ) against ωB97M-V": {"on_each_member's_sign": {"agree": 3, "disagree": 0}, "on_each_pair's_order": {"agree": 3, "disagree": 0}, "mean_difference": 0.0333, "mean_absolute_difference_as_percent_of_the_mean_size": 0.4, "mean_absolute_difference_in_changes_between_members_as_percent_of_their_mean_size": 9.2}}}, {"quantity": "the threshold at 0 K of dissociative attachment, with the electron on what remains, in eV", "methods_and_checks": ["A threshold is the least energy that an electron has to bring for the parts at rest, with no barrier or resonance calculated, and a negative one means that the step gives out energy. Single points in PySCF, in a triple-zeta basis with diffuse functions (quadruple zeta for CCSD(T)), on ωB97X-D3(BJ) structures, with a shared spin–orbit shift and, unless the value is vertical, zero-point energy. A member may never have been made. Each ion has the lowest form that any start reached. Other isomers weren't searched for, and may lie lower. Thresholds of attachment aren't checked against measurements."], "members": [{"member": "e⁻ + Hf(MeCp)(NMe2) → Hf(MeCp)⁻ + NMe2", "note": "The methods disagree on the spin of Hf(MeCp)(NMe2): the triplet is lower in r²SCAN-D4, by up to 0.02 eV. The relaxed Hf(MeCp)(NMe2) is taken as the singlet in every method. In ωB97M-V, Hf(MeCp)(NMe2) is a mixture of spins (⟨S²⟩ is 0.32, against 0.00 for a pure singlet), and no energy is corrected for that. Its own record has more doubts.", "ωB97M-V": 3.65, "PBE0-D3(BJ)": 3.3, "r²SCAN-D4": 3.23, "B2GP-PLYP-D3(BJ)": 3.7}, {"member": "e⁻ + Hf(MeCp)(NMe2)2 → Hf(MeCp)(NMe2)⁻ + NMe2", "note": "In the reference determinant of B2GP-PLYP-D3(BJ), Hf(MeCp)(NMe2)⁻ is a mixture of spins (⟨S²⟩ is 0.96, against 0.75 for a pure doublet), which makes B2GP-PLYP-D3(BJ) less sure.", "ωB97M-V": 3.62, "PBE0-D3(BJ)": 3.57, "r²SCAN-D4": 3.54, "B2GP-PLYP-D3(BJ)": 3.75}, {"member": "e⁻ + Hf(MeCp)(NMe2)3 → Hf(MeCp)(NMe2)2⁻ + NMe2", "ωB97M-V": 3.91, "PBE0-D3(BJ)": 3.7, "r²SCAN-D4": 3.59, "B2GP-PLYP-D3(BJ)": 3.86}], "agreement": {"margin": 0.05, "all methods": {"on_each_member's_sign": {"agree": 3, "disagree": 0}, "on_each_pair's_order": {"agree": 1, "disagree": 0, "too_close_to_tell": 2}}, "PBE0-D3(BJ) against ωB97M-V": {"on_each_member's_sign": {"agree": 3, "disagree": 0}, "on_each_pair's_order": {"agree": 2, "disagree": 0, "too_close_to_tell": 1}, "mean_difference": -0.203, "mean_absolute_difference_as_percent_of_the_mean_size": 5.5, "mean_absolute_difference_in_changes_between_members_as_percent_of_their_mean_size": 103.4}, "r²SCAN-D4 against ωB97M-V": {"on_each_member's_sign": {"agree": 3, "disagree": 0}, "on_each_pair's_order": {"agree": 1, "disagree": 0, "too_close_to_tell": 2}, "mean_difference": -0.273, "mean_absolute_difference_as_percent_of_the_mean_size": 7.3, "mean_absolute_difference_in_changes_between_members_as_percent_of_their_mean_size": 117.2}, "B2GP-PLYP-D3(BJ) against ωB97M-V": {"on_each_member's_sign": {"agree": 3, "disagree": 0}, "on_each_pair's_order": {"agree": 2, "disagree": 0, "too_close_to_tell": 1}, "mean_difference": 0.0433, "mean_absolute_difference_as_percent_of_the_mean_size": 2.1, "mean_absolute_difference_in_changes_between_members_as_percent_of_their_mean_size": 62.1}}}]}